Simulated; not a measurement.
{"formula": "TlNiInF6", "space_group": "P312", "property": "Bader charges", "method": {"name": "r²SCAN+U (U = 2.4 eV on Ni), with Bader's analysis of the density", "program": "our DFT code", "known_error": "In our tests on over 100 crystals, our DFT code's and VASP's mean charges of an element differed by 0.01 e in the median, and by about 0.3 e at most, in perchlorates, where our DFT code's match a calculation with all the electrons."}, "notes": ["A Bader charge is not an oxidation state: in a salt it's usually smaller, and in an alloy it also counts how the atoms share the space.", "Our own script averages the atoms' charges, and gives any maximum of the density on a bond between two like atoms of a non-metal or metalloid to those atoms.", "The values leave out spin–orbit coupling.", "The remaining notes are on the crystal's structure and ground state.", "In our tests on five chlorides and bromides, the gap in r²SCAN with a U was up to 1.5 eV too narrow. We have tested no fluoride, whose gap may be several eV too narrow.", "r²SCAN+U can choose the wrong magnetic order, or give one to a crystal that really has none."], "caution": "The crystal's structure or ground state is in some doubt; see the notes after the results.", "values": {"mean_charges_e": {"Tl": 0.93, "Ni": 1.49, "In": 2.18, "F": -0.77}, "mean_basin_volumes_Å3": {"Tl": 32.0, "Ni": 8.9, "In": 11.5, "F": 16.0}}, "structure": {"cell": {"a": 5.483, "c": 5.988}, "sites": [["Tl", "1a", 0, 0, 0], ["Ni", "1d", "1/3", "2/3", 0.5], ["In", "1f", "2/3", "1/3", 0.5], ["F", "6l", 0.0097, 0.3803, 0.6863]], "relaxed_in": "r²SCAN+U (U = 2.4 eV on Ni)", "starting_structure": "a calculated one from the Alexandria database"}, "ground_state": {"method": "r²SCAN+U", "program": "our DFT code", "energy_above_hull_meV_per_atom": 33, "magnetic_order": "ferromagnetic", "kind_of_order_is_decided_in_this_method": false}, "notes_on_the_results": {"notes": ["The basins leave out 5% of the cell, where the density is under 0.001 electrons per bohr³.", "The remaining notes are on the crystal's structure and ground state.", "The magnetic order is undecided, since the lowest states are too close to rank with confidence.", "The gap depends on the order: in r²SCAN+U and on the same k-points, another state, with opposed spins and no net moment, has a gap that is 0.13 eV wider."]}, "run_times": {"this_property": ["Our DFT code, r²SCAN+U single point with Bader charges (9 atoms, 384 k-points, spin-polarised): 85 s on 4 vCPUs (Intel Xeon)."]}}